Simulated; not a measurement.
{"molecule": "Mo(dmae)2", "what": "The cross section and rate for the ionisation of bis(2-dimethylaminoethoxo)molybdenum by electrons, with its polarisability, in the gas", "formula": "C8H20MoN2O2", "ligands": {"dmae": "2-dimethylaminoethoxo"}, "about": "Each species is calculated as one molecule in vacuum, in its lowest form found. Molecules are chosen to fill series, and some have never been made.", "series": ["The ions of M(dmae)2, in the gas", "The ions of MoX2, in the gas"], "method": {"structure": "The lowest form found of the neutral, a quintet, from starts that the learned potential OrbMol-v2 proposed. It was relaxed in ωB97X-D3(BJ), in PySCF.", "cross_section": "The binary-encounter-Bethe (BEB) model of Kim and Rudd (Phys. Rev. A 50, 3954), a formula with no fitted constant, on the binding and kinetic energies of Hartree–Fock orbitals from PySCF 2.15.1. Those are in def2-TZVP. The level with the largest share (97%) of the orbital that ωB97X-D3(BJ)'s ion lacks is moved to ωB97M-V's vertical ionisation energy, as is any that lies above that, and the others keep Hartree–Fock's energies, which are often too deep. The rates depend strongly on those levels, so they're rougher than the peak. It's the total over all the ions that a collision gives, but leaves out excitation followed by autoionisation. Orbitals of like energies are listed together. Atoms beyond Ne have that basis uncontracted, and SBKJC core potentials, after Huo and Kim (Chem. Phys. Lett. 319, 576). Ionisation from those cores is left out.", "on_G₀W₀'s_levels": "The same sum, on ωB97X-D3(BJ)'s orbitals in that basis, with their binding energies from PySCF's G₀W₀ (density-fitted, by analytic continuation), and with no level moved. Each estimates a band of the photoelectron spectrum, without spin–orbit coupling, though beyond about 20 eV a real band often breaks up into satellites. Levels that DFT puts deeper than 40 eV only keep DFT's energies, and are marked so. A level's make-up is Löwdin's, in the free atoms' orbitals. Each spin has levels of its own, which only roughly stand for the ion's multiplets.", "dipole_and_polarisability": "ωB97M-V without its VV10 term, in PySCF, with all electrons in x2c-TZVPPall and diffuse functions. The polarisability is the electronic part alone, from the dipole in small static fields."}, "checks_against_measurements": ["On 1 measured peak cross section of a transition metal's compound, BEB on Hartree–Fock's levels is off by 0.30 Å² (2.0%), but that is too few to judge. BEB on G₀W₀'s levels is off by 9.7%.", "The rates, and the cross sections away from the peak, aren't checked.", "On 23 measured first photoelectron bands of transition metals' compounds (mostly closed shells), G₀W₀ is off by a mean of 0.25 eV (2.6%) and at most 0.7 eV, which passes the limit of 5% that was set beforehand. Their deeper levels aren't checked.", "On 16 measured polarisabilities (of hydrides, halides, three metallocenes and OsO4), ωB97M-V is off by a mean of 0.31 Å³ (3.6%), which passes the limit of 6% that was set beforehand, as do its trends. It had no case like this one, so this counts as unchecked."], "doubts": ["Some of these results are doubtful; see the notes after them."], "vertical_ionisation_energy_eV": {"ωB97M-V": 5.42, "PBE0-D3(BJ)": 5.33, "r²SCAN-D4": 5.17, "B2GP-PLYP-D3(BJ)": 5.28}, "Hartree–Fock_orbitals_[binding_eV,kinetic_eV,electrons]": [[7.5, 65.0, 1, "moved to the ionisation energy"], [7.9, 45.3, 1], [8.8, 58.6, 1], [9.3, 54.9, 1], [9.7, 53.0, 1], [10.0, 55.6, 3], [10.2, 52.3, 1], [10.7, 53.1, 1], [10.9, 45.1, 1], [11.2, 45.9, 1], [11.4, 48.1, 2], [12.2, 41.2, 2], [13.6, 36.3, 2], [13.6, 41.0, 3], [13.9, 40.9, 3], [14.2, 45.6, 3], [14.4, 32.9, 4], [14.5, 41.3, 1], [15.2, 29.0, 4], [15.6, 32.6, 4], [16.1, 31.9, 4], [17.2, 33.4, 4], [18.1, 29.1, 6], [18.4, 28.6, 2], [21.3, 39.1, 4], [23.4, 40.5, 4], [26.4, 36.7, 4], [26.8, 41.0, 4], [33.5, 62.5, 4], [34.4, 51.8, 4], [44.5, 50.7, 2], [45.1, 49.7, 1], [51.5, 49.3, 3], [76.7, 33.1, 1], [81.9, 32.3, 1], [306.2, 436.0, 16], [424.3, 601.9, 4], [556.5, 794.4, 4]], "BEB_cross_section_Å²": {"8 eV": 0.424, "10 eV": 1.01, "12 eV": 2.28, "15 eV": 4.97, "20 eV": 11.6, "30 eV": 22.0, "50 eV": 31.2, "70 eV": 33.6, "100 eV": 33.3, "200 eV": 27.0, "500 eV": 16.1, "1000 eV": 9.82}, "its_peak": {"eV": 79, "Å²": 33.8}, "BEB_rate_coefficient_for_Maxwellian_electrons_m³_per_s": {"kT = 2 eV": {"value": 1.6e-15, "with_the_methods'_highest_and_lowest_ionisation_energies": [1.6e-15, 1.8e-15]}, "kT = 3 eV": {"value": 8.7e-15, "with_the_methods'_highest_and_lowest_ionisation_energies": [8.7e-15, 9.2e-15]}, "kT = 5 eV": {"value": 4.6e-14, "with_the_methods'_highest_and_lowest_ionisation_energies": [4.6e-14, 4.8e-14]}, "kT = 10 eV": {"value": 2.3e-13, "with_the_methods'_highest_and_lowest_ionisation_energies": [2.3e-13, 2.3e-13]}}, "on_G₀W₀'s_levels": {"G₀W₀_levels_[binding_eV,kinetic_eV,electrons,make-up]": [[5.4, 64.9, 1, "63% Mo 4d, 31% O 2p"], [6.2, 51.8, 1, "70% Mo 4d"], [6.7, 49.0, 1, "83% Mo 4d"], [7.0, 53.5, 1, "96% Mo 4d"], [8.3, 54.8, 1, "79% O 2p"], [8.5, 60.5, 2, "80% O 2p"], [8.7, 53.7, 2, "72% O 2p"], [9.3, 55.5, 1, "63% O 2p"], [9.5, 48.3, 1, "38% O 2p, 28% Mo 4d"], [9.7, 53.7, 1, "51% O 2p"], [9.9, 46.8, 2, "57% N 2p, 20% H 1s"], [10.9, 42.2, 1, "46% N 2p, 22% H 1s"], [11.1, 41.9, 1, "42% N 2p, 22% H 1s"], [12.4, 43.0, 2, "38% C 2p, 29% O 2p"], [12.6, 36.0, 2, "50% C 2p, 32% H 1s"], [12.8, 41.7, 4, "42% C 2p, 22% H 1s"], [12.8, 46.4, 2, "48% C 2p, 29% O 2p"], [13.2, 44.2, 2, "40% C 2p, 32% O 2p"], [13.5, 32.7, 4, "54% C 2p, 36% H 1s"], [14.3, 30.5, 6, "58% C 2p, 31% H 1s"], [14.4, 32.0, 2, "57% C 2p, 26% H 1s"], [14.9, 32.1, 4, "54% C 2p, 26% H 1s"], [15.9, 34.6, 4, "47% C 2p, 20% H 1s"], [16.6, 29.4, 8, "50% C 2p, 21% H 1s"], [19.0, 40.2, 4, "29% H 1s, 26% C 2p"], [20.8, 41.3, 1, "29% C 2s, 29% H 1s"], [20.8, 41.8, 3, "29% H 1s, 28% C 2s"], [23.3, 37.9, 4, "46% C 2s, 30% H 1s"], [23.4, 42.6, 4, "44% C 2s, 20% H 1s"], [28.2, 66.0, 4, "52% O 2s"], [29.2, 48.5, 4, "37% N 2s, 27% C 2s"], [41.4, 50.1, 3, "98% Mo 4p", "DFT's"], [44.4, 49.7, 3, "98% Mo 4p", "DFT's"], [68.8, 33.2, 1, "98% Mo 4s", "DFT's"], [71.3, 33.0, 1, "98% Mo 4s", "DFT's"], [280.3, 435.5, 16, "99% C 1s", "DFT's"], [393.3, 601.4, 4, "100% N 1s", "DFT's"], [520.5, 793.9, 4, "100% O 1s", "DFT's"]], "BEB_cross_section_Å²": {"8 eV": 0.96, "10 eV": 2.55, "12 eV": 4.69, "15 eV": 8.74, "20 eV": 17.0, "30 eV": 28.9, "50 eV": 38.6, "70 eV": 40.7, "100 eV": 39.6, "200 eV": 31.5, "500 eV": 18.6, "1000 eV": 11.3}, "its_peak": {"eV": 74, "Å²": 40.7}, "BEB_rate_coefficient_for_Maxwellian_electrons_m³_per_s": {"kT = 2 eV": 3.2e-15, "kT = 3 eV": 1.6e-14, "kT = 5 eV": 7.3e-14, "kT = 10 eV": 3.1e-13}, "agreement": "Its first level, at 5.40 eV, is within 1% of ωB97M-V's vertical ionisation energy. Its peak is 20% above that on Hartree–Fock's levels, and its rate at kT = 3 eV is 79% above theirs."}, "in_ωB97M-V": {"dipole_moment_D": 0.34, "mean_polarisability_Å³": 24.2}, "atoms_in_ωB97X-D3(BJ)_Å": "Mo 0.000 0.000 0.000; O 0.722 1.686 0.952; C 0.666 1.643 2.338; C -0.541 0.822 2.806; N -0.575 -0.488 2.107; C -1.906 -1.108 2.167; C 0.431 -1.417 2.644; H 1.594 1.214 2.781; H 0.567 2.657 2.780; H -0.555 0.672 3.904; H -1.458 1.358 2.519; H -2.186 -1.353 3.209; H -2.650 -0.415 1.750; H -1.904 -2.020 1.554; H 1.430 -0.968 2.574; H 0.417 -2.343 2.052; H 0.220 -1.657 3.704; O -0.731 -1.682 -0.953; C -0.369 -1.799 -2.288; C -0.230 -0.417 -2.936; N 0.628 0.460 -2.098; C 0.434 1.882 -2.414; C 2.051 0.111 -2.228; H -1.126 -2.363 -2.873; H 0.585 -2.361 -2.415; H -1.225 0.053 -2.969; H 0.166 -0.468 -3.970; H 1.013 2.488 -1.704; H -0.628 2.139 -2.299; H 0.751 2.108 -3.450; H 2.203 -0.944 -1.964; H 2.406 0.275 -3.263; H 2.638 0.736 -1.540", "notes_on_the_results": {"doubts": ["The triplet of Mo(dmae)2 lies too close to its quintet to be sure of its spin."]}, "run_times": ["ωB97X-D3(BJ) relaxations of a neutral species, with its vibrations, and its single points in four functionals and with spin–orbit coupling, and its ions at that structure, its Hartree–Fock orbitals and its dipole in small fields, in PySCF (33 atoms): 9,846 s on 16 vCPUs (AMD EPYC).", "ωB97X-D3(BJ) single points of a neutral and its cation, with the neutral's Hartree–Fock orbitals and G0W0 levels, in PySCF (33 atoms): 1,365 s on 16 vCPUs (AMD EPYC)."]}